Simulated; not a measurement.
{"formula": "Ca4P6O19", "space_group": "P-1", "property": "point defect", "of": {"defect": "O vacancy", "site": ["O", "2i", 0.1792, 0.9681, 0.4417]}, "method": {"name": "DD-RSH-CAM supercell at one k-point, with the atoms held where r²SCAN left them after a search in PBEsol, and corrected for its size", "program": "VASP 6.6.1, with our DFT code for the band gap and the permittivities, and pydefect 0.10.1 for the correction", "known_error": "Seven anion vacancies' levels were 0.2 eV from measured ones on average."}, "notes": ["Only the nearest neighbours are listed, so longer bonds may be left out.", "In our tests on nine oxides of Zn, Cd or main-group metals, DD-RSH-CAM's gap was always wider than the measured one, by 0.7 eV on average. So this gap may be too wide, and levels may lie nearer one edge or both than is given.", "The remaining notes are on the crystal's structure and ground state.", "The gap in r²SCAN is typically 20 to 30% too narrow, by our tests."], "caution": "Some of these results are doubtful; see the notes after them.", "structure": {"cell": {"a": 6.872, "b": 9.173, "c": 12.82, "alpha": 109.59, "beta": 99.91, "gamma": 91.63}, "sites": [["Ca", "2i", 0.0264, 0.1837, 0.1478], ["Ca", "2i", 0.0986, 0.6484, 0.3338], ["Ca", "2i", 0.1878, 0.0094, 0.6348], ["Ca", "2i", 0.3537, 0.8716, 0.1223], ["P", "2i", 0.125, 0.1875, 0.88], ["P", "2i", 0.2049, 0.6307, 0.6212], ["P", "2i", 0.2728, 0.0526, 0.3754], ["P", "2i", 0.2857, 0.4621, 0.0923], ["P", "2i", 0.3733, 0.3314, 0.5833], ["P", "2i", 0.465, 0.759, 0.8496], ["O", "2i", 0.0023, 0.1172, 0.9436], ["O", "2i", 0.0061, 0.7753, 0.2126], ["O", "2i", 0.0496, 0.5941, 0.6795], ["O", "2i", 0.1113, 0.0958, 0.2973], ["O", "2i", 0.1286, 0.4324, 0.1523], ["O", "2i", 0.1601, 0.7245, 0.5462], ["O", "2i", 0.1792, 0.9681, 0.4417], ["O", "2i", 0.2197, 0.2677, 0.6307], ["O", "2i", 0.2404, 0.35, 0.9652], ["O", "2i", 0.2891, 0.0892, 0.8369], ["O", "2i", 0.2887, 0.477, 0.5504], ["O", "2i", 0.3066, 0.8138, 0.9163], ["O", "2i", 0.3355, 0.6204, 0.0943], ["O", "2i", 0.3502, 0.1336, 0.1202], ["O", "2i", 0.3892, 0.2156, 0.4635], ["O", "2i", 0.3902, 0.7255, 0.7181], ["O", "2i", 0.4241, 0.6185, 0.3492], ["O", "2i", 0.4378, 0.9725, 0.3201], ["O", "2i", 0.4901, 0.4047, 0.1422]], "relaxed_in": "r²SCAN", "starting_structure": "a calculated one from the Materials Project"}, "values": {"host_band_gap_eV": 10.13, "stable_charges": [2, 1, 0], "further_charges_may_be_stable": true, "transition_levels": [{"charges": "+2/+1", "above_valence_band_eV": 3.94, "below_conduction_band_eV": 6.19}, {"charges": "+1/0", "above_valence_band_eV": 4.58, "below_conduction_band_eV": 5.55}]}, "ground_state": {"method": "r²SCAN", "program": "our DFT code", "energy_above_hull_meV_per_atom": 1, "magnetic_order": "none"}, "notes_on_the_results": {"notes": ["Charges from +2 to 0 were calculated, in a supercell of 116 atoms whose images lie 11.3 Å apart. There, at one mean-value k-point, away from Γ, VASP relaxed eight defect structures with PBEsol, and then, with r²SCAN, the best at each charge that the defect held. A relaxation stops, often at its first step in the second functional, once it is predicted to gain under 4 meV more in the first or 8 meV in the second, and that gain is counted. One that runs out of steps may have up to 50 meV left. The size correction (after Kumagai and Oba) uses a static permittivity of 6.1 to 10.7 by axis. Of three sites it is on the one that is lowest at a charge of +2, by 0.67 and 2.67 eV in PBEsol. Its other charges were started only there, and on another site its levels may differ. Of the 19 sites that O has, only three were calculated.", "VASP then ran DD-RSH-CAM on three of the defect's structures and on the perfect cell, with the atoms held. Those are the states that were stable in r²SCAN or might become so, and the hybrid hasn't tested any other charge. The valence-band top is the perfect cell's highest level, moved by r²SCAN's step from its k-point to the true top, and the gap of 10.1 eV is DD-RSH-CAM's by our DFT code. DD-RSH-CAM's share of exact exchange falls from 100% at short range to 39% at long range, which is the inverse of the crystal's electronic permittivity, and is half way between at 0.3 Å.", "As the Fermi level rises through the gap, the defect's charge goes from +2 to +1, then 0. (+2/+1) lies 3.94 eV above the valence-band top and 6.19 eV below the conduction-band bottom. (+1/0) lies 4.58 eV above the valence-band top and 5.55 eV below the conduction-band bottom. No negative state was found to be stable in the gap.", "Counting from the valence-band top, the study from r²SCAN's energies, in HSE06's gap of 7.4 eV, has (+2/+1) at 2.11 eV; (+1/0) at 2.67 eV. That puts (+2/+1) 5.33 eV and (+1/0) 4.77 eV below HSE06's conduction-band bottom.", "At a charge of +2, one P atom nearby moves 1.4 Å away from the site, and then has 3 O at 1.46 to 1.54 Å. At a charge of +1, with one unpaired electron and 84% of the atoms' spin on one P and two O, its nearest P (at first 1.53 Å away) moves about 0.2 Å outwards. At a charge of 0, its nearest P (at first 1.53 Å away) moves about 0.15 Å inwards.", "At a charge of +2, DD-RSH-CAM leaves a force of 1.1 eV/Å, net of any in the perfect cell, on an atom, so that state might gain up to some tenths of an eV by relaxing.", "No run was made at a negative charge, since the search stops where PBEsol shows no level of the defect's own for more electrons, so such a state isn't ruled out."]}, "run_times": {"this_property": ["Our DFT code, r²SCAN DFPT permittivity and Born charges with their ground state (58 atoms, 18 k-points, further k-points of its own for the field's response): 59 s on 16 vCPUs (AMD EPYC).", "Our DFT code, RPA@r²SCAN dielectric matrix at one q-point with its ground state (58 atoms, 2 k-points, 3,115 empty bands, 100 eV screening cutoff): 5.0 min on 16 vCPUs (AMD EPYC).", "Our DFT code, DD-RSH-CAM single point (58 atoms, 12 k-points): 5.5 min on 32 vCPUs (AMD EPYC).", "Our DFT code, DD-RSH-CAM's screened stand-in single point with band energies (58 atoms, 12 k-points, bands at 1 k-point): 4.0 min on 32 vCPUs (AMD EPYC).", "Our DFT code, r²SCAN single point (58 atoms, 18 k-points): 13 s on 16 vCPUs (AMD EPYC).", "Our DFT code, HSE06 single point with band energies (58 atoms, 12 k-points, bands at 1 k-point): 4.4 min on 32 vCPUs (AMD EPYC).", "Our DFT code, r²SCAN single point with band energies (58 atoms, 36 k-points, bands at 4 k-points): 26 s on 16 vCPUs (AMD EPYC).", "Our DFT code, r²SCAN DFPT Γ-point phonons, permittivity and Born charges with their ground state (58 atoms, 18 k-points, further k-points of its own for the field's response): 5.6 min on 16 vCPUs (AMD EPYC).", "pydefect, finite-size charge corrections, 10 runs: 2 to 3 s each on 4 vCPUs (AMD EPYC), summing to 22 s.", "Its runs, timed or not, include those on the perfect crystal, and the semilocal search for the defect's structures."]}}